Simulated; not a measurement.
{"formula": "Ca2CoAgN", "space_group": "P4/mmm", "property": "orbital make-up of the electronic states", "method": {"name": "r²SCAN, with Löwdin's projections of the states", "program": "our DFT code", "known_error": "In our tests on 61 crystals, our DFT code and VASP agreed within 0.05 eV on a centre and 1 point on a share nine times in ten, but another choice of orbitals often changes a share by 10 to 60% of itself, and typically moves a centre by 0.1 eV, or by 0.3 for an early metal's d and 0.7 for a metal's p."}, "notes": ["Our DFT code projects the states on free atoms' orbitals, made orthogonal by Löwdin's method, and our own script averages over energy, so counts and shares are approximate.", "A shell's centre is the mean energy of the middle 80% of its filled states, over all its element's atoms, and its marks are the means around their 10% and 90% points. Its count includes its share of the bonds, so a formally empty shell has one too.", "What a shell has below the lowest energy that is counted, as in the 2s bands of N, O and F, is left out, so its count can be short.", "Energies are from the Fermi level, and states are counted down to −12 eV. A shell may have gaps between its marks, so its centre is a mean and needn't be a level. Weight in a distant band can pull a mark far out, and the centre too.", "Densities of states are of both spins, and are converged to about 5%, except beside narrow peaks and in dips. Those at the Fermi level are averaged over about 0.1 eV, so beside a steep edge they take in its tail.", "The rest of the states lies in shells that aren't named, such as most elements' outer s, or in no orbital, as between the atoms. Most metals' empty p shells aren't projected on, so their neighbours' counts and shares take in part of that weight.", "The empty d shell of Ca is projected on for the shares, and not for the counts.", "The d shell of Ca is wide enough to take in part of the neighbours' states, so its weight at the Fermi level can be too high.", "The remaining notes are on the crystal's structure and ground state.", "r²SCAN can give a metal moments that are too large, or that the real one lacks, and can choose the wrong order.", "r²SCAN puts the magnetic metals Cr, Fe and Co too low in energy beside many of their compounds, so this crystal's energy above the hull may be too high."], "structure": {"cell": {"a": 5.062, "c": 3.553}, "sites": [["Ca", "2e", 0, 0.5, 0.5], ["Co", "1a", 0, 0, 0], ["Ag", "1c", 0.5, 0.5, 0], ["N", "1b", 0, 0, 0.5]], "relaxed_in": "r²SCAN", "starting_structure": "a calculated one from the Alexandria database"}, "values": {"filled_shells": {"Co 3d": {"electrons_per_atom": 7.7, "centre_eV": -2.36, "lower_mark_eV": -5.2, "upper_mark_eV": -0.9}, "Ag 4d": {"electrons_per_atom": 9.9, "centre_eV": -5.27, "lower_mark_eV": -5.5, "upper_mark_eV": -5.0}, "N 2p": {"electrons_per_atom": 4.5, "centre_eV": -4.46, "lower_mark_eV": -6.4, "upper_mark_eV": -2.2}}, "states_at_the_fermi_level_per_eV_per_atom": 0.41, "mean_states_per_eV_per_atom_in_ranges_from_the_fermi_level": {"−1.5 to 0 eV": 0.45, "−0.3 to 0 eV": 0.43, "0 to 0.3 eV": 0.47, "0 to 1.5 eV": 0.62}, "shares_at_the_fermi_level_percent": {"Ca 3d": 41, "Co 3d": 25, "N 2p": 5, "Ag 4d": 1, "the rest": 28}, "states_at_the_fermi_level_per_eV_per_atom_of_its_element": {"Ca 3d": 0.42, "Co 3d": 0.52, "Ag 4d": 0.021, "N 2p": 0.094}}, "ground_state": {"method": "r²SCAN", "program": "our DFT code", "energy_above_hull_meV_per_atom": 57, "magnetic_order": "antiferromagnetic"}, "notes_on_the_results": {"notes": ["Within 1.5 eV of the Fermi level the density of states, per eV and atom and averaged over about 0.1 eV, is highest (1.27) at −1.15 eV. It stays above half of that from −1.28 to −1.02 eV. Within 1.5 eV of the Fermi level it is lowest (0.22) at −1.40 eV."]}, "run_times": {"this_property": ["Our DFT code, r²SCAN single point with density of states, 2 runs (10 atoms, 245 k-points, 1,690-point k-mesh for the density of states, spin-polarised): 23 to 26 s each on 16 vCPUs (AMD EPYC).", "Of these, the runs added for the analysis of the shells (methods run: r²SCAN) used 6.1 vCPU-minutes.", "Of these, the runs added for the analysis of the Fermi level (methods run: r²SCAN) used 6.9 vCPU-minutes.", "A calculation may also rest on runs that weren't added for it."]}}